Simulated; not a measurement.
{"formula": "C13H17FO2", "space_group": "C2", "property": "refractive index and optical absorption", "method": {"name": "r²SCAN+rVV10 by independent particles, moved to HSE06's gap, without excitons, local fields, phonons or spin–orbit coupling", "program": "dft", "known_error": "In our tests on three crystals of molecules or rare-gas atoms the refractive index was 6 to 9% too high, partly because their relaxed cells are denser than the measured ones."}, "notes": ["Local fields, which are strong in a molecule or a molecular ion, would lower the index most along its bonds, and can halve the birefringence, though they hardly changed a carbonate's.", "The onsets rest on HSE06's gap, which is too narrow in such crystals, and leave out excitons, which lower a real edge and so take back much of that error, or reverse it. In our two tests, that gap lay 0.3 and 0.4 eV above the measured edge of absorption.", "Coordinates of k are in the reciprocal axes of the conventional cell.", "The remaining notes are on the crystal's structure and ground state.", "In a crystal of molecules, the gap in r²SCAN+rVV10 was typically 35 to 45% narrower than by G₀W₀ in our tests."], "values": {"refractive_index_at_long_wavelengths": 1.63, "electronic_permittivity": 2.67, "refractive_index_at_589_nm": 1.66, "refractive_index_at_589_nm_by_polarisation": {"nearly perpendicular to the bc plane": 1.57, "along b": 1.67, "at 5° from c": 1.73}, "birefringence_at_long_wavelengths": 0.139, "birefringence_at_589_nm": 0.155, "abbe_number": 36, "onset_of_direct_absorption_at_1_per_μm_eV": 5.26, "onset_above_band_gap_eV": 0.0, "onset_of_direct_absorption_at_10_per_μm_eV": 5.29, "direct_absorption_at_589_nm_per_μm": 0, "efficiency_of_an_ideal_solar_cell_0.5_μm_thick_by_direct_absorption_percent": 0.0}, "structure": {"cell": {"a": 16.561, "b": 5.742, "c": 12.509, "beta": 102.43}, "sites": [["C", "4c", 0.0381, 0, 0.3819], ["C", "4c", 0.0591, 0.9649, 0.1896], ["C", "4c", 0.096, 0.913, 0.3103], ["C", "4c", 0.1095, 0.6518, 0.3268], ["C", "4c", 0.1142, 0.3356, 0.9095], ["C", "4c", 0.1238, 0.369, 0.8029], ["C", "4c", 0.1396, 0.5108, 0.985], ["C", "4c", 0.158, 0.5747, 0.7729], ["C", "4c", 0.1754, 0.0503, 0.3414], ["C", "4c", 0.1692, 0.605, 0.6571], ["C", "4c", 0.1749, 0.7154, 0.9589], ["C", "4c", 0.184, 0.7462, 0.8517], ["C", "4c", 0.2411, 0.4545, 0.6404], ["H", "4c", 0.0006, 0.8712, 0.1633], ["H", "4c", 0.0225, 0.9167, 0.6417], ["H", "4c", 0.0292, 0.1886, 0.3744], ["H", "4c", 0.0476, 0.1511, 0.1766], ["H", "4c", 0.0499, 0.5621, 0.3063], ["H", "4c", 0.0637, 0.9608, 0.4679], ["H", "4c", 0.0878, 0.1774, 0.9342], ["H", "4c", 0.1008, 0.9088, 0.1379], ["H", "4c", 0.1043, 0.2329, 0.7426], ["H", "4c", 0.113, 0.5407, 0.6004], ["H", "4c", 0.1391, 0.6099, 0.4114], ["H", "4c", 0.1481, 0.5839, 0.2735], ["H", "4c", 0.1691, 0.2332, 0.3186], ["H", "4c", 0.1952, 0.8469, 0.021], ["H", "4c", 0.1985, 0.8579, 0.567], ["H", "4c", 0.2111, 0.905, 0.8287], ["H", "4c", 0.2323, 0.2679, 0.6478], ["O", "4c", 0.182, 0.842, 0.6371], ["O", "4c", 0.2247, 0.0202, 0.4516], ["F", "4c", 0.1301, 0.4785, 0.0885]], "relaxed_in": "r²SCAN+rVV10", "starting_structure": "a measured one from the Crystallography Open Database"}, "ground_state": {"method": "r²SCAN+rVV10", "program": "dft", "energy_above_hull_meV_per_atom": 185, "magnetic_order": "none"}, "notes_on_the_results": {"notes": ["Every transition is moved up by 0.89 eV, which makes the least direct gap 5.26 eV, as in HSE06. That is also its band gap.", "The transition across r²SCAN+rVV10's least direct gap, at the zone-boundary point k = (1, 0, 0), is weak: its Kane energy 2|p|²/m is 0.74 eV, as a mean over polarisations. The first transition at that point whose mean Kane energy is 1 eV or more lies 0.74 eV higher. But absorption is strong just above that gap, so the transition across the least direct gap doesn't describe the edge.", "Some polarisation reaches 1 per μm at 5.26 eV, and at 5.53 eV all of them do, a spread of 0.27 eV. The first polarisation lies along b and the last at 16° from c, 90° apart.", "Up to 12 eV, the mean ε₂, smoothed by 0.1 eV, has a peak of 3.6 at 6.1 eV.", "The remaining notes are on the crystal's structure and ground state.", "Its volume ends 7% smaller than in the measured structure from which it began. The calculation leaves out thermal and zero-point expansion."]}, "run_times": {"this_property": ["HSE06 single point with band energies (66 atoms, 12 k-points, bands at 3 k-points): 94 s on 16 vCPUs (Intel Xeon).", "r²SCAN+rVV10 single point with independent-particle optics (66 atoms, 30 k-points, 237 bands, k·p interpolation between the k-points): 69 s on 16 vCPUs (Intel Xeon).", "r²SCAN+rVV10 single point with independent-particle optics (66 atoms, 30 k-points, 1 k-point for the optics, 96 empty bands): 56 s on 16 vCPUs (Intel Xeon).", "Together these used 58 vCPU-minutes."]}}